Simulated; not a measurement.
{"title": "Dissociative adsorption, on bare Rh(111): SiH₂Cl₂ dissociates at its bond to Cl", "sort": "dissociative adsorption", "process": "Steps of this sort occur in chemical vapour and atomic layer deposition. These molecules and this surface are one of many combinations that were calculated for comparison, and need not be a working process.", "equation": "SiH₂Cl₂ → SiH₂Cl* + Cl*", "notation": "A star marks what is bound to the surface.", "surface": "bare Rh(111)", "molecules": ["SiH₂Cl₂, dichlorosilane (DCS)"], "series": [{"series": "on several surfaces: SiH₂Cl₂ dissociates at its bond to Cl", "what_changes": "the surface", "here": "bare Rh(111)"}, {"series": "on bare Rh(111): a precursor of Si dissociates at its bond to Cl", "what_changes": "the rest of the precursor", "here": "SiH₂Cl₂"}, {"series": "on bare Rh(111): SiH₂Cl₂ loses one Cl after another, the first as it arrives from the gas", "what_changes": "the number of ligands already lost", "here": 0}], "method": {"slab": "The slab was cut from the bulk crystal, with 4 atomic layers. The lowest 2 are held at the bulk's places. The cell has r²SCAN+rVV10's own lattice constants. For this record DFT relaxed all but the 32 held atoms of the slab's 64 (Rh₆₄), in a periodic cell of 10.71 by 10.71 Å at 120° (0.99 nm²) that is 25 Å high.", "dft": "Plane-wave PAW DFT in our DFT code, with a cutoff of 510 eV (around which the plane waves fade out), a 3×3 mesh of k-points centred on Γ, Gaussian smearing of 0.2 eV and a dipole correction. Each gas is one molecule in a box, at the same cutoff. Structures were converged on r²SCAN+rVV10's own forces, to 0.03 eV/Å unless a doubt says otherwise, by our optimiser, in which a learned potential only chooses the next point. Each energy is then a single point with a search for lower electronic states, magnetic ones included. That search keeps the metal's magnetic order. The values in rev-vdW-DF2 and RPBE are such single points on r²SCAN+rVV10's structures, and not those methods' own minima or saddles. RPBE has no dispersion term, so can put a state that dispersion binds, as it does a large adsorbed molecule, far too high.", "search": "Paths were searched with the potential PET-MAD (PET-MAD-S 1.6, learned from r²SCAN without spin), with D3(BJ) added. From 6 choices of reacting atoms it relaxed 240 poses with the bonds half made, tried to climb from 22 of them to saddles, and drove the bonds from 78 other starts, and found 14 paths, repeats included. The choices were of these sorts: over one Rh atom; with the molecule's Si brought to a Rh atom bonded to nine Rh, and its Cl to a Rh atom bonded to nine Rh; with only the ligand brought to a Rh atom bonded to nine Rh. A second learned potential made 75 further searches for saddles and relaxed 200 poses of the adsorbed gas. 2 of the lowest paths were then tried in DFT. A path, or another reaction altogether, may exist.", "zero_point_terms": "They are harmonic, from the vibrations of 6 atoms at and around the reacting bonds, with all the others held. Each is for r²SCAN+rVV10's own states, and needn't suit a method whose value is between others.", "warnings": "The optimiser's points go through the program's interface for dynamics, which can warn of a trajectory's energy whenever the search jumps to an unrelated structure. A real change of electronic state at a given structure shows against its single point, and is then listed as a doubt."}, "known_errors": ["This sort of step missed our check against measurements. Against 10 barriers from the gas to the dissociation of H₂, CH₄ and NH₃ on elemental metals, derived from experiments, r²SCAN+rVV10 was off by 0.34 eV on average (55% of their mean size), and too low in 9. Of 24 differences over 0.3 eV between those cases, r²SCAN+rVV10 had the right sign in 24, and was off by 0.26 eV (35%) on average. Most of the references are for a rigid face, where ours relaxes. That of H₂ on Ru is on the way in from the gas, where ours is a later saddle. No precursor was checked.", "In 97 random steps of this kind, searched with one potential, a second search with twice the tries found a path more than 0.1 eV lower, or one with no barrier, in 16, where barriers averaged 0.9 eV. Three slower ones hadn't ended, and neither search can find a mechanism that wasn't among its routes.", "On our structures, mostly of non-metals, VASP's single points repeated 133 of r²SCAN+rVV10's barriers to 0.008 eV on average (1% of their mean size), and 159 reaction energies to 0.012 eV (1%). A finer k-mesh moved such values by under 0.01 eV on average (under 1%), and by 0.17 eV at most.", "Energies are electronic ones, extrapolated to no smearing, with no zero-point, thermal or entropy terms and no spin–orbit coupling. They hold for this slab and coverage, and the slab's size wasn't varied for this case."], "doubts": ["Some of these results are doubtful; see the notes after them."], "reacting_bonds": {"where_the_product's_search_began": "with only the ligand brought to a Rh atom bonded to nine Rh", "bonds_to_break": ["Si65–Cl69"], "pairs_that_the_search_drew_together": ["Cl69–Rh55"]}, "outcome": "No path for this step was found, so the barrier is unknown. One search ended thus: “It reacted in another way first.” The product is the lowest that a separate search with the potential found, relaxed by DFT.", "values": [{"quantity": "barrier", "definition": "No path was found.", "eV": null}, {"quantity": "adsorption energy", "definition": "The energy of the adsorbed complex less that of the reactants apart. It's negative where the gas binds, before it reacts. Only places near the reacting sites were searched.", "eV": {"r²SCAN+rVV10": -0.67, "rev-vdW-DF2": -0.5, "RPBE": 0.32}, "agreement": "The slab's 2 methods with dispersion agree on the sign, and span 0.17 eV, or 25% of r²SCAN+rVV10's value. RPBE, without dispersion, has the opposite sign to r²SCAN+rVV10.", "zero_point_term_to_add_eV": {"r²SCAN+rVV10": -0.01}}, {"quantity": "reaction energy, with further reactions", "definition": "The energy of the surface after the step less that of the reactants apart. It's negative where the step releases energy. It isn't that of the equation as written, since other bonds have changed too (in the surface after the step, Rh51–Si65, Rh63–Si65 and Rh63–H66 formed, and Si65–H66 parted).", "eV": {"r²SCAN+rVV10": -3.16, "rev-vdW-DF2": -2.68, "RPBE": -1.29}, "agreement": "The slab's 2 methods with dispersion agree on the sign, and span 0.48 eV, or 15% of r²SCAN+rVV10's value. RPBE, without dispersion, has the same sign as r²SCAN+rVV10.", "zero_point_term_to_add_eV": {"r²SCAN+rVV10": -0.06}}], "notes": ["In rev-vdW-DF2 the atoms' moments differ much from r²SCAN+rVV10's in the surface before the step, the adsorbed complex and the surface after the step.", "In RPBE the atoms' moments differ much from r²SCAN+rVV10's in the surface before the step, the adsorbed complex and the surface after the step."], "states": {"about": "All of these are r²SCAN+rVV10's, unless a key names another method. An atom's number is its place in the cell, and a bonded neighbour is any atom within about 1.3 times the sum of the covalent radii, which at a saddle can be a mere contact. Energies count from the surface before the step, with any arriving gas far away. Stiff vibrations are the harmonic ones above 1300 cm⁻¹, of the atoms around the reacting bonds alone. Atoms' moments are Hirshfeld's. Where a molecule has no bound empty level, its LUMO is a state of its box. A d band's centre is taken from 10 eV below the Fermi level to 5 eV above. The dipole is the whole cell's, and is positive where its positive end is on top.", "in_order": [{"state": "the surface before the step", "is": "a minimum", "bonded_neighbours_Å": {"Rh55": "9 Rh at 2.66 to 2.68"}, "bader_charges_e": {"Rh55": -0.05}, "moments_muB": {"cell": 0.5, "Rh55": -0.46}, "work_function_eV": 5.22, "d_band_centres_from_the_fermi_level_eV": {"Rh55": -1.95}, "cell's_moment_by_method_muB": {"r²SCAN+rVV10": 0.5, "rev-vdW-DF2": 0.0, "RPBE": 0.0}, "dipole_e_Å": 0.01}, {"state": "the arriving gas", "is": "a molecule of SiH₂Cl₂", "lengths_Å": {"Si65–Cl69": 2.04}, "stiff_vibrations_per_cm": [2266, 2280], "bonded_neighbours_Å": {"Si65": "H67 1.47, H66 1.47, Cl68 2.04, Cl69 2.04", "Cl69": "Si65 2.04"}, "bader_charges_e": {"Si65": 2.91, "Cl69": -0.78}, "homo_lumo_gap_eV": {"r²SCAN+rVV10": 7.38}}, {"state": "the adsorbed complex", "is": "a minimum off the path, the lowest that was found with the gas whole, which may lie at another site", "energy_eV": -0.67, "lengths_Å": {"Si65–Cl69": 2.04, "Cl68–Rh55": 2.51, "Si65–Rh50": 3.29}, "stiff_vibrations_per_cm": [2214, 2241], "bonded_neighbours_Å": {"Rh50": "9 Rh at 2.65 to 2.70", "Rh55": "Cl68 2.51, 9 Rh at 2.69 to 2.71", "Si65": "H67 1.48, H66 1.48, Cl69 2.04, Cl68 2.09", "Cl68": "Si65 2.09, Rh55 2.51", "Cl69": "Si65 2.04"}, "bader_charges_e": {"Rh50": -0.08, "Rh55": 0.03, "Si65": 2.85, "Cl68": -0.72, "Cl69": -0.77, "sum over the atoms from the gas": 0.01}, "moments_muB": {"cell": 0.63, "Rh50": -0.41, "Rh55": -0.26, "Si65": -0.01, "Cl68": -0.01, "Cl69": 0.0}, "work_function_eV": 4.89, "dipole_e_Å": 0.18, "other_bonds_since_the_reactants": "Rh55–Cl68 formed"}, {"state": "the surface after the step", "is": "a minimum", "energy_eV": -3.16, "lengths_Å": {"Si65–Cl69": 5.34, "Cl69–Rh55": 2.43}, "stiff_vibrations_per_cm": [1949, 2193], "bonded_neighbours_Å": {"Rh55": "Cl69 2.43, 9 Rh at 2.61 to 2.75", "Si65": "H67 1.48, Cl68 2.17, Rh51 2.26, Rh63 2.29", "Cl69": "Rh55 2.43, Rh54 2.44, Rh59 2.45"}, "bader_charges_e": {"Rh55": 0.07, "Si65": 2.15, "Cl69": -0.42, "sum over the atoms from the gas": 0.25}, "moments_muB": {"cell": 1.66, "Rh55": -0.22, "Si65": 0.0, "Cl69": -0.02}, "work_function_eV": 5.01, "cell's_moment_by_method_muB": {"r²SCAN+rVV10": 1.7, "rev-vdW-DF2": 0.0, "RPBE": 0.0}, "dipole_e_Å": 0.12, "other_bonds_since_the_reactants": "Rh51–Si65, Rh52–Cl68, Rh54–Cl69, Rh59–Cl69, Rh63–Si65 and Rh63–H66 formed, and Si65–H66 parted"}]}, "structures": {"about": "Positions in Å of the reacting groups and the atoms that hold them, with the vacuum along +z. The slab is periodic in its plane, so two bonded atoms may be printed a cell apart. The minima and saddles are r²SCAN+rVV10's.", "the surface before the step": "Rh51 2.68 1.55 12.50; Rh52 1.34 3.87 12.50; Rh54 6.70 -0.77 12.50; Rh55 5.36 1.55 12.50; Rh59 8.04 1.55 12.50; Rh63 10.71 1.55 12.50", "the surface after the step": "Rh51 2.71 1.53 12.55; Rh52 1.34 3.91 12.57; Rh54 1.33 8.46 12.52; Rh55 5.32 1.56 12.52; Rh59 -2.68 1.57 12.52; Rh63 -0.06 1.53 12.66; Si65 1.42 1.77 14.39; H66 -0.55 1.49 14.17; H67 1.46 1.06 15.69; Cl68 1.34 3.82 15.10; Cl69 6.66 0.76 14.38"}, "notes_on_the_results": {"doubts": ["In r²SCAN+rVV10 this slab is slightly lower with weak magnetic moments, which are probably an artefact of the functional.", "By the surface after the step, Rh51–Si65, Rh63–Si65 and Rh63–H66 formed, and Si65–H66 parted too. The equation doesn't show that, and the energies include it.", "One of the potential's lowest adsorbed complexes reacted as DFT relaxed it, by this step or another, so there may be a way with no barrier, or a deeper well before the saddle."]}, "run_times": ["search for the step's paths with the learned potential PET-MAD and D3(BJ), 2 runs (69 atoms): 3,672 to 6,602 s each on 16 vCPUs (AMD EPYC).", "first guesses at the step's saddles with the learned potential PET-MAD and D3(BJ), 2 runs (69 atoms): 223 to 351 s each on 16 vCPUs (AMD EPYC).", "searches for saddles and their ends with a learned potential, and not DFT, 4 runs (69 atoms): 9 to 47 s each on one shared H100.", "relaxations with a learned potential, and not DFT, 3 runs (69 atoms): 38 to 47 s each on one shared H100.", "checks of the proposed structures with the learned potential PET-MAD and D3(BJ), 3 runs (69 atoms): 15 to 31 s each on 8 vCPUs (AMD EPYC).", "r²SCAN+rVV10 relaxation in our DFT code, with the learned potential PET-MAD choosing the steps, 8 runs (64 to 69 atoms): 170 to 4,226 s each on 16 vCPUs (AMD EPYC, AMD EPYC 9755, Intel Xeon).", "r²SCAN+rVV10 single point in our DFT code, with a search for lower electronic states, 8 runs (64 to 69 atoms): 387 to 2,194 s each on 16 vCPUs (AMD EPYC, AMD EPYC 9R45).", "r²SCAN+rVV10 relaxation of a molecule in our DFT code, with the learned potential PET-MAD choosing the steps (5 atoms): 16 s on 8 vCPUs (AMD EPYC).", "r²SCAN+rVV10 single point of a molecule in our DFT code, with a search for lower electronic states (5 atoms): 19 s on 8 vCPUs (AMD EPYC).", "r²SCAN+rVV10 search for saddles and their ends in our DFT code, with the learned potential PET-MAD choosing the steps, 2 runs (69 atoms): 5,874 to 8,840 s each on 16 vCPUs (AMD EPYC, Intel Xeon).", "search for the lowest product with the learned potential PET-MAD and D3(BJ) (69 atoms): 301 s on 16 vCPUs (AMD EPYC).", "rev-vdW-DF2 single point of a molecule in our DFT code, with a search for lower electronic states (5 atoms): 14 s on 8 vCPUs (AMD EPYC).", "RPBE single point of a molecule in our DFT code, with a search for lower electronic states (5 atoms): 9 s on 8 vCPUs (AMD EPYC).", "rev-vdW-DF2 single point in our DFT code, with a search for lower electronic states, 3 runs (64 to 69 atoms): 252 to 713 s each on 16 vCPUs (AMD EPYC, Intel Xeon).", "RPBE single point in our DFT code, with a search for lower electronic states, 3 runs (64 to 69 atoms): 229 to 740 s each on 16 vCPUs (AMD EPYC, Intel Xeon).", "r²SCAN+rVV10 force constants by finite differences in our DFT code, 3 runs (64 to 69 atoms): 913 to 3,204 s each on 16 vCPUs (AMD EPYC, Intel Xeon).", "r²SCAN+rVV10 force constants by finite differences in our DFT code (5 atoms): 112 s on 8 vCPUs (AMD EPYC)."]}